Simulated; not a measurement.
{"formula": "Sc5Mo2C7", "space_group": "Cmmm", "property": "plasma frequency and Fermi velocity", "method": {"name": "r²SCAN", "program": "The DFT code and BoltzTraP2 26.3.1", "known_error": "In our tests on 28 metals, its plasma frequencies missed the measured ones by 13% in the median and were mostly too high, most of all in the magnets Fe and FeSn, at 1.7 and 2.6 times the measured."}, "notes": ["BoltzTraP2 interpolated the bands from 3728 irreducible k-points. The sums over the Fermi surface are at 300 K, without spin–orbit coupling. The plasma frequency is Drude's, unscreened. All electrons are taken to have one mean free path λ, which isn't calculated. Correlations that make electrons heavier are left out."], "values": {"plasma_frequency_eV": 2.42, "rms_fermi_velocity_1e5_m_per_s": 3.91, "resistivity_times_mean_free_path_1e-16_ohm_m2": 35.5, "lowest_plasma_frequency_eV": 1.3, "highest_plasma_frequency_eV": 2.9, "resistivity_times_mean_free_path_along_best_axis_1e-16_ohm_m2": 26.5, "resistivity_times_mean_free_path_along_worst_axis_1e-16_ohm_m2": 101}, "structure": {"cell": {"a": 7.879, "b": 13.838, "c": 3.227}, "sites": [["Sc", "2a", 0, 0, 0], ["Sc", "8q", 0.2101, 0.3722, 0.5], ["Mo", "4i", 0, 0.2126, 0], ["C", "2b", 0.5, 0, 0], ["C", "4e", 0.25, 0.25, 0], ["C", "4g", 0.3296, 0, 0], ["C", "4j", 0, 0.1171, 0.5]], "relaxed_in": "r²SCAN", "starting_structure": "a calculated one, made by putting other elements into a structure from the Materials Project or the Crystallography Open Database and relaxing it with the learned potential PET-OMat"}, "ground_state": {"method": "r²SCAN", "program": "dft", "energy_above_hull_meV_per_atom": 0, "magnetic_order": "none"}, "notes_on_the_results": {"notes": ["The plasma frequency is 2.90 eV along c, 2.74 along a and 1.30 along b, with a root mean square of 2.42. On their own k-mesh, these sums have 0.18 states per eV and atom at the Fermi level.", "The resistivity times λ is 26.5 × 10⁻¹⁶ Ω m² along a, 27.2 along c and 101 along b, with a harmonic mean of 35.5."]}, "run_times": {"this_property": ["r²SCAN single point with band energies, 10 runs (14 atoms, 240 k-points): from 10 s (bands at 80 k-points) to 48 s (bands at 1,864 k-points) on 16 vCPUs (AMD EPYC), summing to 3.7 min.", "BoltzTraP2, band interpolation and Boltzmann transport, 4 runs (14 atoms, 4 bands): from 3 s (80 irreducible k-points) to 10 s (1,364 irreducible k-points) on 4 vCPUs (AMD EPYC), summing to 20 s.", "BoltzTraP2, band interpolation and Boltzmann transport (14 atoms, 4 bands, 3,728 irreducible k-points): 40 s on 32 vCPUs (AMD EPYC).", "Together these used 82 vCPU-minutes."]}}